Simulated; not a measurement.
{"formula": "Ca2Zn2In3", "space_group": "Cmcm", "property": "electric field gradients and quadrupole couplings", "method": {"name": "r²SCAN", "program": "dft", "known_error": "In our tests on 74 crystals, 83 quadrupole couplings of various elements lay typically 10% from the measured ones, and within 25% four times in five, though small ones can be far off."}, "notes": ["The gradients are for atoms at rest. Vzz is the tensor's principal value of largest size. A coupling is the size of eQVzz/h, for the isotope's tabulated quadrupole moment Q (Stone, IAEA, INDC(NDS)-0833, 2021). A site's number counts its element's sites in the structure's order.", "Spin–orbit coupling is left out, which can move the gradients at and beside In. In our tests it moved some heavy elements' by next to nothing, and Bi's in Bi₂Se₃ by over half."], "caution": "Some of these results are doubtful; see the notes after them.", "structure": {"cell": {"a": 4.563, "b": 20.145, "c": 7.525}, "sites": [["Ca", "4c", 0, 0.0529, 0.25], ["Ca", "4c", 0, 0.8374, 0.25], ["Zn", "8f", 0, 0.313, 0.5693], ["In", "4c", 0, 0.2244, 0.25], ["In", "8f", 0, 0.4353, 0.0658]], "relaxed_in": "r²SCAN", "starting_structure": "a calculated one from the Alexandria database"}, "values": {"sites": {"Ca1": {"Vzz_1e21_V_per_m2": -0.83, "asymmetry": 0.67, "isotope": "43Ca", "quadrupole_coupling_size_MHz": 0.822, "highest_NQR_line_MHz": 0.168}, "Ca2": {"Vzz_1e21_V_per_m2": 1.44, "asymmetry": 0.12, "isotope": "43Ca", "quadrupole_coupling_size_MHz": 1.42, "highest_NQR_line_MHz": 0.304}, "Zn": {"Vzz_1e21_V_per_m2": -2.8, "asymmetry": 0.52, "isotope": "67Zn", "quadrupole_coupling_size_MHz": 8.25, "highest_NQR_line_MHz": 2.36}, "In1": {"Vzz_1e21_V_per_m2": -9.06, "asymmetry": 0.24, "Vzz_axis": "along a", "isotope": "115In", "quadrupole_coupling_size_MHz": 169, "highest_NQR_line_MHz": 28.1}, "In2": {"Vzz_1e21_V_per_m2": 10.3, "asymmetry": 0.49, "Vzz_axis": "along a", "isotope": "115In", "quadrupole_coupling_size_MHz": 192, "highest_NQR_line_MHz": 31.3}}}, "ground_state": {"method": "r²SCAN", "program": "dft", "energy_above_hull_meV_per_atom": 115, "magnetic_order": "none"}, "notes_on_the_results": {"notes": ["By Löwdin's projections, In1's p orbital along the axis of Vzz holds 1.14 electrons, and the two across it 1.01 each on average; In2's p orbital along the axis of Vzz holds 0.86 electrons, and the two across it 0.88 each on average. These counts move charge from anions to cations, so they compare only between sites with like neighbours, and to about 0.03 electron. In our tests an imbalance of under 0.2 electron followed the gradient poorly.", "At Ca1, Ca2 and Zn, a coarser mesh of k-points may change the gradient by up to a quarter, or by 0.04 × 10²¹ V/m² where it is small."]}, "run_times": {"this_property": ["r²SCAN single point with electric field gradients, 2 runs (14 atoms): 7 s (288 k-points) and 41 s (756 k-points) on 16 vCPUs.", "r²SCAN single point (14 atoms, 288 k-points): 12 s on 16 vCPUs (AMD EPYC).", "Together these used 16 vCPU-minutes."]}}